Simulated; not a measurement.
{"conductor": "TaP (TaAs type)", "space_group": "I4_1md (109)", "shape": "a free-standing (001) film whose faces are the two unlike sides of one cut, with the upper ending in Ta", "atoms_in_the_bare_cut's_repeat": "Ta4P4", "cover_on_the_upper_face": "H", "nominal_thickness_nm_at_r²SCAN's_lattice": 1.14, "series": ["The (001) films of TaP (TaAs type) whose faces are the two unlike sides of one cut, with the upper ending in Ta, with H on the upper face", "Covers on the 1.14 nm (001) film of TaP (TaAs type) whose faces are the two unlike sides of one cut, with the upper ending in Ta"], "about": "The ballistic conductance counts the channels that are open along the current, with the atoms at rest. It's the most that this perfect periodic structure could pass, with ideal contacts, and isn't a resistivity: a real line conducts far less once it's longer than a mean free path, and roughness can scatter its surface's states most.", "method": "Plane-wave PAW DFT in VASP, in r²SCAN, PBEsol, RPBE and PBEsol+SOC, at 450 eV, with the datasets H, P and Ta_pv, about 13 Å of vacuum and no dipole correction. The structure is r²SCAN's, and in PBEsol and RPBE it's scaled evenly to that method's own bulk volume, without being relaxed again. PBEsol+SOC adds spin–orbit coupling to PBEsol's converged potential, without further self-consistency. The self-consistent run, which gives the work function, has a Gaussian smearing of 0.06 eV, and k-points that span 60 Å or more. In its fixed potential we took the bands and their slopes at 909 k-points in r²SCAN, on a mesh that is 2 times as fine near the Fermi level. Our own script then continued each level linearly across its cell of that mesh, found the chemical potential at 300 K, and averaged the number of open channels over the electrons' energies. The bulk's values are calculated likewise, along the same direction, with our tests' finer mesh and shorter step, which may still leave them a few per cent too high. The nominal thickness is that of a layer that holds the conductor's atoms at the bulk's mean volume for an atom. The adsorption energy is over the bare film and half of a molecule of H2, at 0 K and with no zero-point energy, so a negative one binds. 1 fΩ m² is 10⁻¹⁵ Ω m², and one quantum is 77.5 µS.", "structure_found_by": "It's a flat cut through the crystal. It keeps r²SCAN's bulk lattice along its plane, in the shortest repeat. PBEsol relaxed all its atoms, both as cut and from a shaken start with no symmetry. The shaken one ended no lower, to within 5 meV, so r²SCAN then relaxed the other. Longer repeats and other packings weren't searched, so it needn't be the lowest form, and a real film might reconstruct or break up. One H atom in each repeat was then set on the upper face at 6 places in turn, and the whole film was shaken and relaxed in PBEsol. Those ended up to 0.15 eV apart, and r²SCAN relaxed the lowest, in any symmetry that it nearly had and that cost it no energy. It did the same for the next that was over 0.02 eV higher, and this is the lower of the two. Other coverages, other orders and starts beneath the face weren't tried. The cover has one atom in each repeat of the bare film, or 9.0 per nm². It's perfectly ordered, so it changes the bands but scatters nothing. Its atoms lie 3.3 Å apart, in rows that are 3.3 Å apart and run at 0° to [100] and 90° to [010]. r²SCAN's relaxation has 0.1 eV of smearing, and k-points that span 40 Å or more. With those it also tried a start with parallel moments and one with mixed signs. No moment of 0.1 μB stayed that lowers the cell by 3 meV, so the final runs start with no spin. The bare film, with which it's compared, is magnetic.", "tests": "Our sums gave free electrons' exact conductance within 1% in one, two and three dimensions, but they can miscount at a node or a small gap, usually upwards, unless the mesh there is very fine. Several metals' bulk conductances are within about 1% of those that a second code, our DFT code, gave by another method, and CoSi's and CuAl2's within 3%. A finer mesh moved most tested bulks' by at most about 1%. In seven films, of Cu, Ru, Mo, NiAl, MoP, CoSi and NbAs, a cutoff of 600 eV, 5 Å more vacuum, denser k-points or a finer mesh for the bands moved r²SCAN's conductance by at most 1.1%, its excess energy by 0.4% and its work function by 0.03 eV (0.7%). ", "lab_check": "The conductance hasn't been checked against measurements. The work functions missed our check, on 24 clean faces of ten elements, in films of 1.5 nm or more, against Derry, Kern and Worth's recommended values (as arXiv:1902.07811 quotes them). On average r²SCAN's were 0.28 eV (5.9%) off, PBEsol's 0.20 eV (4.2%) and RPBE's 0.41 eV (8.7%), mostly too low, where our mark was 5%. Their changes between faces were 38 to 43% off, against a mark of 35%, though about 89% had the right sign.", "doubts": ["Some of these results are doubtful; see the notes after them."], "results": {"r²SCAN": {"ballistic_conductance_along": {"[100]": {"in_quanta_of_2e2_over_h_per_nm_of_width": 6.72, "per_area_of_the_cross_section_per_fOhm_m2": 0.457, "the_bulk's_per_fOhm_m2": 0.0484, "over_the_bulk's": 9.44, "over_the_bare_film's": 1.38, "quanta_with_the_chemical_potential_shifted_by_eV": {"-0.2": 8.65, "-0.1": 7.88, "+0.1": 5.89, "+0.2": 5.08}, "conductivity_over_the_bulk's_if_all_states_had_one_lifetime": 7.45}, "[010]": {"in_quanta_of_2e2_over_h_per_nm_of_width": 4.32, "per_area_of_the_cross_section_per_fOhm_m2": 0.294, "the_bulk's_per_fOhm_m2": 0.0484, "over_the_bulk's": 6.07, "over_the_bare_film's": 1.09, "quanta_with_the_chemical_potential_shifted_by_eV": {"-0.2": 4.71, "-0.1": 4.66, "+0.1": 3.66, "+0.2": 2.65}, "conductivity_over_the_bulk's_if_all_states_had_one_lifetime": 3.38}}, "density_of_states_at_the_chemical_potential_per_eV_and_atom_of_the_conductor": 0.402, "the_bulk's_density_of_states": 0.0328, "mean_of_the_two_faces'_work_functions_eV": 5.34, "adsorption_energy_eV_per_atom": -1.06}, "PBEsol": {"lengths_scaled_by": 0.994, "ballistic_conductance_along": {"[100]": {"in_quanta_of_2e2_over_h_per_nm_of_width": 6.98, "per_area_of_the_cross_section_per_fOhm_m2": 0.477, "the_bulk's_per_fOhm_m2": 0.0482, "over_the_bulk's": 9.9, "over_the_bare_film's": 0.679, "quanta_with_the_chemical_potential_shifted_by_eV": {"-0.2": 8.23, "-0.1": 8.45, "+0.1": 5.78, "+0.2": 4.78}, "conductivity_over_the_bulk's_if_all_states_had_one_lifetime": 7.37}, "[010]": {"in_quanta_of_2e2_over_h_per_nm_of_width": 4.71, "per_area_of_the_cross_section_per_fOhm_m2": 0.322, "the_bulk's_per_fOhm_m2": 0.0482, "over_the_bulk's": 6.68, "over_the_bare_film's": 0.725, "quanta_with_the_chemical_potential_shifted_by_eV": {"-0.2": 5.21, "-0.1": 5.02, "+0.1": 4.01, "+0.2": 2.7}, "conductivity_over_the_bulk's_if_all_states_had_one_lifetime": 3.82}}, "density_of_states_at_the_chemical_potential_per_eV_and_atom_of_the_conductor": 0.445, "the_bulk's_density_of_states": 0.0335, "mean_of_the_two_faces'_work_functions_eV": 5.31, "adsorption_energy_eV_per_atom": -1.15}, "RPBE": {"lengths_scaled_by": 1.0073, "ballistic_conductance_along": {"[100]": {"in_quanta_of_2e2_over_h_per_nm_of_width": 6.7, "per_area_of_the_cross_section_per_fOhm_m2": 0.452, "the_bulk's_per_fOhm_m2": 0.0478, "over_the_bulk's": 9.47, "over_the_bare_film's": 0.943, "quanta_with_the_chemical_potential_shifted_by_eV": {"-0.2": 8.52, "-0.1": 7.95, "+0.1": 5.67, "+0.2": 4.58}, "conductivity_over_the_bulk's_if_all_states_had_one_lifetime": 7.33}, "[010]": {"in_quanta_of_2e2_over_h_per_nm_of_width": 4.39, "per_area_of_the_cross_section_per_fOhm_m2": 0.296, "the_bulk's_per_fOhm_m2": 0.0478, "over_the_bulk's": 6.2, "over_the_bare_film's": 0.733, "quanta_with_the_chemical_potential_shifted_by_eV": {"-0.2": 4.78, "-0.1": 4.63, "+0.1": 3.67, "+0.2": 2.46}, "conductivity_over_the_bulk's_if_all_states_had_one_lifetime": 3.55}}, "density_of_states_at_the_chemical_potential_per_eV_and_atom_of_the_conductor": 0.445, "the_bulk's_density_of_states": 0.036, "mean_of_the_two_faces'_work_functions_eV": 5.16, "adsorption_energy_eV_per_atom": -0.9}, "PBEsol+SOC": {"lengths_scaled_by": 0.994, "ballistic_conductance_along": {"[100]": {"in_quanta_of_2e2_over_h_per_nm_of_width": 6.65, "per_area_of_the_cross_section_per_fOhm_m2": 0.455, "the_bulk's_per_fOhm_m2": 0.0333, "over_the_bulk's": 13.7, "over_the_bare_film's": 0.698, "quanta_with_the_chemical_potential_shifted_by_eV": {"-0.2": 7.69, "-0.1": 8.07, "+0.1": 5.27, "+0.2": 4.56}, "conductivity_over_the_bulk's_if_all_states_had_one_lifetime": 12.1}, "[010]": {"in_quanta_of_2e2_over_h_per_nm_of_width": 4.51, "per_area_of_the_cross_section_per_fOhm_m2": 0.308, "the_bulk's_per_fOhm_m2": 0.0333, "over_the_bulk's": 9.27, "over_the_bare_film's": 0.709, "quanta_with_the_chemical_potential_shifted_by_eV": {"-0.2": 5.11, "-0.1": 4.89, "+0.1": 3.62, "+0.2": 2.7}, "conductivity_over_the_bulk's_if_all_states_had_one_lifetime": 6.64}}, "density_of_states_at_the_chemical_potential_per_eV_and_atom_of_the_conductor": 0.471, "the_bulk's_density_of_states": 0.0335}}, "agreement_on_the_conductance_per_area": {"[100]": {"range_across_methods_as_percent_of_their_mean": 5, "it_is": "above the bulk's in every method"}, "[010]": {"range_across_methods_as_percent_of_their_mean": 9, "it_is": "above the bulk's in every method"}}, "inside_the_film": {"about": "In r²SCAN. The shares of the conductance along [100] weigh each state by its projections on the atoms' spheres, which favour d orbitals.", "layers": 8, "spacings_of_the_top_layers_in_the_bulk_and_here_A": [[0.949, 0.903], [1.901, 1.893], [0.949, 0.969]], "the_cover": {"atoms_per_nm2": 9.0, "height_over_the_conductor's_highest_atom_A": 1.19, "bonds_within_1.25_times_its_shortest_A": {"Ta": [2.04, 2.04]}, "percent_of_the_conductance": 0.2}, "percent_of_the_conductance_by_layer_from_the_top": [["Ta", 42.2], ["P", 1.6], ["Ta", 17.7], ["P", 2.1], ["Ta", 15.9], ["P", 1.9], ["Ta", 12.0], ["P", 6.5]]}, "structure_in_r²SCAN": {"repeat_A": [[3.3248, 0.0, 0.0], [0.0, 3.3248, 0.0]], "currents'_directions": {"[100]": [1.0, 0.0, 0.0], "[010]": [0.0, -1.0, 0.0]}, "atoms_A": [["P", 1.738, 0.007, 7.309], ["Ta", 0.075, 1.669, 8.271], ["P", 0.075, 0.007, 10.182], ["Ta", 1.738, 1.669, 11.152], ["P", 0.075, 1.669, 13.045], ["Ta", 1.738, 0.007, 14.014], ["P", 1.738, 1.669, 15.907], ["Ta", 0.075, 0.007, 16.81], ["H", 0.075, 1.669, 17.996]]}, "notes_on_the_results": {"doubts": ["Of the bare film. It has moments in r²SCAN, unlike the bulk in these runs. r²SCAN tends to overestimate a metal's moments, so they may be too large or spurious.", "Of the bare film. The methods differ by over half on the largest moment, which is part of their spread."]}, "run_times": ["r²SCAN relaxation of a bulk crystal, in VASP, 2 runs (4 atoms): 54 to 181 s each on 16 vCPUs (AMD EPYC, Intel Xeon).", "r²SCAN bands of a bulk crystal, in VASP (4 atoms): 4,726 s on 32 vCPUs (Intel Xeon).", "PBEsol relaxation of a bulk crystal, in VASP, 2 runs (4 atoms): 17 to 97 s each on 16 vCPUs (AMD EPYC).", "PBEsol bands of a bulk crystal, in VASP (4 atoms): 1,688 s on 32 vCPUs (Intel Xeon).", "RPBE relaxation of a bulk crystal, in VASP, 2 runs (4 atoms): 16 to 93 s each on 16 vCPUs (AMD EPYC, Intel Xeon).", "RPBE bands of a bulk crystal, in VASP (4 atoms): 1,651 s on 32 vCPUs (Intel Xeon).", "PBEsol bands with spin–orbit coupling of a bulk crystal, in VASP (4 atoms): 15,539 s on 32 vCPUs (Intel Xeon).", "PBEsol relaxation of a film, in VASP, 10 runs (8 to 9 atoms): 44 to 1,012 s each on 16 vCPUs (AMD EPYC, Intel Xeon).", "r²SCAN relaxation of a film, in VASP, 5 runs (8 to 9 atoms): 476 to 864 s each on 16 vCPUs (AMD EPYC).", "r²SCAN single point of a film, in VASP, 8 runs (8 to 9 atoms): 325 to 2,929 s each on 16 vCPUs (AMD EPYC, Intel Xeon).", "r²SCAN bands of a film, in VASP, 2 runs (8 to 9 atoms): 3,509 to 3,566 s each on 16 vCPUs (AMD EPYC).", "r²SCAN single point of a bulk crystal, in VASP (4 atoms): 94 s on 16 vCPUs (AMD EPYC).", "PBEsol bands of a film, in VASP, 2 runs (8 to 9 atoms): 1,310 to 2,070 s each on 16 vCPUs (AMD EPYC).", "PBEsol single point of a film, in VASP, 2 runs (8 atoms): 493 to 812 s each on 16 vCPUs (AMD EPYC).", "PBEsol single point of a bulk crystal, in VASP (4 atoms): 56 s on 16 vCPUs (Intel Xeon).", "RPBE bands of a film, in VASP, 2 runs (8 to 9 atoms): 877 to 1,248 s each on 16 vCPUs (AMD EPYC).", "RPBE single point of a film, in VASP, 2 runs (8 atoms): 237 to 303 s each on 16 vCPUs (AMD EPYC, Intel Xeon).", "RPBE single point of a bulk crystal, in VASP (4 atoms): 102 s on 16 vCPUs (AMD EPYC).", "PBEsol bands with spin–orbit coupling of a film, in VASP, 2 runs (8 to 9 atoms): 1,000 to 1,782 s each on 16 vCPUs (AMD EPYC).", "r²SCAN relaxation of a molecule, in VASP, 2 runs (2 atoms): 26 to 31 s each on 16 vCPUs (AMD EPYC).", "r²SCAN single point of a molecule, in VASP (2 atoms): 12 s on 16 vCPUs (AMD EPYC).", "PBEsol relaxation of a molecule, in VASP, 2 runs (2 atoms): 6 to 11 s each on 16 vCPUs (AMD EPYC, Intel Xeon).", "PBEsol single point of a molecule, in VASP (2 atoms): 7 s on 16 vCPUs (AMD EPYC).", "RPBE relaxation of a molecule, in VASP, 2 runs (2 atoms): 6 to 25 s each on 16 vCPUs (AMD EPYC).", "RPBE single point of a molecule, in VASP (2 atoms): 8 s on 16 vCPUs (AMD EPYC)."]}